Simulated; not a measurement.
{"material": "amorphous La₀.₆Sc₀.₄O₁.₅ on AlGaAs₂", "family": "amorphous insulators on silicon, germanium and other cubic channels", "design": {"channel": "AlGaAs2", "host": "La", "guest": "Sc", "share": 0.4, "nitrogen": 0}, "what": "one cell of amorphous La₀.₆Sc₀.₄O₁.₅", "formula": "La24Sc16O60", "method": "Quenched from the melt with the learned potential PET-MAD, which also gave the vibrations, and relaxed with its cell in r²SCAN (our DFT code). The gap with vibrations is from one snapshot, so its difference from the gap at rest is noisy. A gap is at Γ. It passes over one filled level for every 20 anions, and up to as many empty ones that are spread over fewer than ten atoms. The optical permittivity is from r²SCAN in VASP.", "check_against_measurements": {"summary": "This method failed its check, against internal photoemission from one group on 12 channels and photoemission from seven groups on silicon. Between channels, a change in the insulator's conduction edge over the channel's valence edge was 0.68 eV off (root mean square), where 0.5 was allowed and predicting no change gives 0.70. A change of insulator was 0.69 eV off for electrons, against 0.64, and 0.87 for holes, against 0.92. Without silica, both were about twice as far off as predicting no change. Against internal photoemission, the conduction edges of insulators other than silica lay 0.5 eV too low on silicon, on average, and 0.5 eV too high on germanium. Barriers for holes were 0.7 eV too high on average, and Al₂O₃'s and HfO₂'s on silicon 0.9 to 2.3 eV too high. Nine of the alloy channels weren't compared, SiGe among them. The channel's gap, which the barrier for electrons subtracts, is unchecked, as are the density, the permittivity and the bonds.", "properties": {}}, "caveats": ["By our own rule, a cell is partly crystallised if its cations' strongest Bragg peak is over half a perfect crystal's. Glassy ones have 0.15 to 0.4 of it, and some lie between.", "The hybrid's gaps of these glasses can miss those of real films by about 2 eV either way. Silica's is 9.9 eV against a measured 8.9 (Afanas'ev and Stesmans, 2000)."], "quench_ps": 13.8, "partly_crystallised": false, "density_g_cm3": 5.274, "optical_permittivity_zz": 4.141, "gap_ev": {"r2scan": 4.079, "hse06": 5.073, "dielectric_dependent_pbe0": 5.741, "dielectric_dependent_pbe0_with_vibrations": 5.514}, "cations": {"La": {"anions_around": 6.417, "median_bond_angstrom": 2.459}, "Sc": {"anions_around": 5.5, "median_bond_angstrom": 2.088}}, "largest_force_left_ev_angstrom": 0.022, "structure_from_learned_potential": {"lattice_angstrom": [[11.607, 0.0, 0.0], [0.0, 11.607, 0.0], [0.0, 0.0, 11.607]], "sites_fractional": [["O", 0.8287, 0.2279, 0.8764], ["Sc", 0.6792, 0.8516, 0.2815], ["O", 0.132, 0.2369, 0.117], ["O", 0.5453, 0.8552, 0.5913], ["La", 0.5663, 0.391, 0.0552], ["Sc", 0.2973, 0.2989, 0.2054], ["O", 0.7442, 0.8815, 0.4391], ["La", 0.4363, 0.1136, 0.7242], ["O", 0.0532, 0.6829, 0.8666], ["O", 0.2056, 0.7335, 0.1598], ["La", 0.9095, 0.611, 0.9845], ["O", 0.1879, 0.0175, 0.9548], ["Sc", 0.6076, 0.9879, 0.5], ["O", 0.5472, 0.9625, 0.3319], ["O", 0.2222, 0.8721, 0.3848], ["La", 0.6339, 0.681, 0.5198], ["La", 0.6772, 0.2758, 0.5782], ["La", 0.6733, 0.5812, 0.8191], ["O", 0.5933, 0.2369, 0.7666], ["La", 0.1663, 0.5372, 0.4268], ["O", 0.3111, 0.7636, 0.883], ["O", 0.3148, 0.581, 0.7428], ["Sc", 0.859, 0.0155, 0.4025], ["La", 0.4601, 0.8677, 0.9706], ["O", 0.7913, 0.4195, 0.4477], ["O", 0.5264, 0.7335, 0.8041], ["O", 0.9708, 0.8003, 0.0715], ["O", 0.6298, 0.1929, 0.0555], ["O", 0.8632, 0.4994, 0.8057], ["Sc", 0.2364, 0.0725, 0.1159], ["Sc", 0.6175, 0.6563, 0.1388], ["O", 0.0, 0.9232, 0.443], ["La", 0.6857, 0.8723, 0.7552], ["O", 0.6085, 0.8512, 0.1105], ["O", 0.2321, 0.1265, 0.5218], ["O", 0.3157, 0.2765, 0.7463], ["O", 0.9826, 0.5617, 0.1674], ["O", 0.4012, 0.4367, 0.1574], ["O", 0.0992, 0.4136, 0.7615], ["Sc", 0.1567, 0.0364, 0.3876], ["La", 0.1402, 0.2815, 0.608], ["La", 0.4797, 0.4795, 0.3558], ["La", 0.3743, 0.8104, 0.2853], ["O", 0.4538, 0.2699, 0.2963], ["O", 0.5053, 0.3446, 0.5084], ["O", 0.9983, 0.1399, 0.364], ["Sc", 0.3848, 0.6028, 0.9081], ["O", 0.8998, 0.2944, 0.6463], ["La", 0.0353, 0.7946, 0.2663], ["Sc", 0.1453, 0.5758, 0.7752], ["O", 0.3085, 0.9587, 0.7288], ["O", 0.0824, 0.1798, 0.7884], ["O", 0.5741, 0.7117, 0.3201], ["O", 0.7675, 0.7515, 0.9042], ["O", 0.0126, 0.3972, 0.9805], ["O", 0.3701, 0.9586, 0.1303], ["O", 0.0992, 0.9959, 0.1988], ["La", 0.3698, 0.7704, 0.6725], ["La", 0.2118, 0.3138, 0.9179], ["O", 0.6977, 0.5453, 0.019], ["O", 0.4541, 0.6128, 0.5463], ["O", 0.7865, 0.0054, 0.877], ["La", 0.8287, 0.5394, 0.2869], ["O", 0.499, 0.119, 0.5331], ["O", 0.5007, 0.4758, 0.8756], ["Sc", 0.9061, 0.2875, 0.4077], ["O", 0.7758, 0.7196, 0.1978], ["La", 0.9774, 0.7891, 0.5891], ["Sc", 0.161, 0.024, 0.7857], ["O", 0.6582, 0.4946, 0.6375], ["Sc", 0.9392, 0.3492, 0.831], ["O", 0.0944, 0.6238, 0.6158], ["O", 0.2472, 0.5189, 0.9727], ["O", 0.0301, 0.3981, 0.472], ["Sc", 0.673, 0.1484, 0.8952], ["O", 0.9136, 0.328, 0.2369], ["O", 0.2825, 0.3767, 0.4864], ["La", 0.5086, 0.1057, 0.1927], ["O", 0.3287, 0.6106, 0.3175], ["Sc", 0.3774, 0.2189, 0.4486], ["O", 0.7754, 0.1656, 0.4328], ["O", 0.5521, 0.0091, 0.8622], ["O", 0.9654, 0.6555, 0.4116], ["O", 0.7252, 0.0327, 0.6306], ["O", 0.6303, 0.4984, 0.2267], ["La", 0.1473, 0.8147, 0.9833], ["La", 0.7992, 0.889, 0.0395], ["Sc", 0.0439, 0.4023, 0.1477], ["La", 0.8938, 0.503, 0.6013], ["O", 0.8268, 0.982, 0.2336], ["La", 0.8941, 0.0977, 0.7302], ["O", 0.7948, 0.7141, 0.644], ["O", 0.1878, 0.4418, 0.2337], ["O", 0.2794, 0.1353, 0.2933], ["O", 0.0266, 0.9378, 0.7293], ["Sc", 0.2863, 0.57, 0.148], ["La", 0.4405, 0.4403, 0.67], ["O", 0.4469, 0.6612, 0.0704], ["La", 0.9609, 0.1355, 0.1655], ["O", 0.3548, 0.2069, 0.0685]]}, "structure_after_r2scan": {"lattice_angstrom": [[11.625, 0.047, -0.156], [0.047, 11.543, -0.118], [-0.156, -0.118, 11.766]], "sites_fractional": [["O", 0.8349, 0.2256, 0.8854], ["Sc", 0.6793, 0.8522, 0.285], ["O", 0.1301, 0.2369, 0.115], ["O", 0.5476, 0.8527, 0.59], ["La", 0.5636, 0.3896, 0.0576], ["Sc", 0.2966, 0.2972, 0.2042], ["O", 0.7523, 0.8891, 0.4388], ["La", 0.4433, 0.1114, 0.7222], ["O", 0.0526, 0.6807, 0.8696], ["O", 0.2077, 0.7323, 0.1551], ["La", 0.912, 0.6093, 0.9846], ["O", 0.1843, 0.0168, 0.9514], ["Sc", 0.6104, 0.9855, 0.5032], ["O", 0.5489, 0.9651, 0.333], ["O", 0.2236, 0.8753, 0.3726], ["La", 0.6299, 0.673, 0.5215], ["La", 0.679, 0.2768, 0.5818], ["La", 0.6668, 0.5733, 0.8258], ["O", 0.5988, 0.2359, 0.7695], ["La", 0.1685, 0.535, 0.4305], ["O", 0.3076, 0.7614, 0.8839], ["O", 0.3135, 0.5774, 0.7458], ["Sc", 0.8625, 0.0217, 0.3942], ["La", 0.4574, 0.8701, 0.9677], ["O", 0.7923, 0.4283, 0.4486], ["O", 0.5275, 0.7336, 0.8043], ["O", 0.9682, 0.8012, 0.0706], ["O", 0.6287, 0.1913, 0.0555], ["O", 0.8576, 0.4972, 0.8102], ["Sc", 0.2328, 0.0735, 0.1118], ["Sc", 0.6155, 0.6553, 0.1407], ["O", 0.0047, 0.9276, 0.4318], ["La", 0.689, 0.8677, 0.7572], ["O", 0.6037, 0.852, 0.1145], ["O", 0.2341, 0.1281, 0.514], ["O", 0.3151, 0.2724, 0.7465], ["O", 0.985, 0.5642, 0.1686], ["O", 0.402, 0.4349, 0.1626], ["O", 0.0915, 0.4199, 0.7557], ["Sc", 0.1566, 0.0386, 0.3784], ["La", 0.141, 0.2784, 0.609], ["La", 0.4819, 0.4759, 0.3542], ["La", 0.3767, 0.8116, 0.2807], ["O", 0.4533, 0.267, 0.2972], ["O", 0.505, 0.3429, 0.5069], ["O", 0.9971, 0.1444, 0.3561], ["Sc", 0.3803, 0.5992, 0.913], ["O", 0.8937, 0.2942, 0.6549], ["La", 0.0408, 0.7922, 0.2617], ["Sc", 0.1438, 0.5812, 0.7702], ["O", 0.3134, 0.9589, 0.7332], ["O", 0.0839, 0.1815, 0.7883], ["O", 0.5762, 0.7132, 0.3226], ["O", 0.7639, 0.7465, 0.9055], ["O", 0.0167, 0.4007, 0.9797], ["O", 0.3679, 0.9591, 0.1266], ["O", 0.0975, 0.9981, 0.1912], ["La", 0.3728, 0.7667, 0.676], ["La", 0.2119, 0.3138, 0.9175], ["O", 0.6964, 0.5435, 0.0242], ["O", 0.4489, 0.6123, 0.5508], ["O", 0.7922, 0.0021, 0.8819], ["La", 0.8323, 0.5431, 0.2866], ["O", 0.4997, 0.1176, 0.5335], ["O", 0.4966, 0.4722, 0.8797], ["Sc", 0.9046, 0.2926, 0.4036], ["O", 0.7747, 0.7217, 0.1995], ["La", 0.9731, 0.7937, 0.5727], ["Sc", 0.1638, 0.0233, 0.7841], ["O", 0.6558, 0.4915, 0.641], ["Sc", 0.939, 0.348, 0.8325], ["O", 0.0966, 0.6333, 0.6137], ["O", 0.2502, 0.5129, 0.9777], ["O", 0.0291, 0.3967, 0.4779], ["Sc", 0.6773, 0.1469, 0.8979], ["O", 0.9125, 0.3347, 0.2356], ["O", 0.282, 0.3774, 0.4948], ["La", 0.5094, 0.1028, 0.1916], ["O", 0.3285, 0.6116, 0.3195], ["Sc", 0.3778, 0.2166, 0.4469], ["O", 0.7817, 0.1699, 0.4397], ["O", 0.5571, 0.0063, 0.8636], ["O", 0.9734, 0.6596, 0.4052], ["O", 0.7209, 0.0337, 0.6384], ["O", 0.6299, 0.4996, 0.2292], ["La", 0.1446, 0.816, 0.9845], ["La", 0.7929, 0.886, 0.0434], ["Sc", 0.0438, 0.4026, 0.147], ["La", 0.8944, 0.5028, 0.6101], ["O", 0.8199, 0.988, 0.2306], ["La", 0.8926, 0.0956, 0.7357], ["O", 0.797, 0.7116, 0.6362], ["O", 0.1888, 0.441, 0.2352], ["O", 0.2783, 0.137, 0.2886], ["O", 0.0296, 0.9405, 0.7184], ["Sc", 0.2854, 0.5682, 0.1515], ["La", 0.4358, 0.4371, 0.6681], ["O", 0.4456, 0.6596, 0.0727], ["La", 0.9571, 0.1377, 0.1594], ["O", 0.3508, 0.2078, 0.066]]}, "run_times": ["r²SCAN and HSE06 on the channel's crystal in our DFT code (8 atoms): 41 s on 16 vCPUs (AMD EPYC).", "melt, quench and vibrations of the glass with PET-MAD, 6 runs (100 atoms): 939 to 1,345 s each on 4 vCPUs (Intel Xeon).", "r²SCAN relaxation of the glass in our DFT code, 6 runs (100 atoms): 107 to 653 s each on 16 vCPUs (AMD EPYC, Intel Xeon).", "levels of the glass in our DFT code, once with HSE06 and twice with dielectric-dependent PBE0, 6 runs (100 atoms): 253 to 316 s each on 16 vCPUs (AMD EPYC).", "melt and quench of the insulator on the channel with PET-MAD, 10 runs (225 atoms): 417 to 1,212 s each on 16 vCPUs (AMD EPYC, Intel Xeon).", "r²SCAN relaxation of the stack in our DFT code, 10 runs (225 atoms): 354 to 557 s each on 16 vCPUs (AMD EPYC, Intel Xeon)."]}